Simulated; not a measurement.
{"title": "H• breaking the last Ge–Ge back bond of (*Ge)GeHCl₂, on Ge(111), with one H on each top Ge atom", "sort": "a radical's attack on the last back bond", "process": "chemical etching, by neutral molecules or atoms in a vacuum, with no ions, light or solvent", "equation": "(*Ge)GeHCl₂ + H(g) → *Ge• + GeH₂Cl₂(g)", "notation": "A star marks an atom that is bound to the rest of the solid, a dot a dangling bond, and (g) one molecule or atom in the gas.", "surface": "Ge(111), with one H on each top Ge atom. In place of one H, a further Ge atom with H, Cl and Cl was bound to the surface.", "molecules": ["H, hydrogen atom"], "series": [{"series": "A radical breaks one of a surface atom's bonds (the etchant: H; the surface: Ge(111), with one H on each top Ge atom; the site: 1; the bond: to *Ge (a back bond); the atom's bonds to the solid: 1; the atom that the radical attacks: the reacting one; the added atom: Ge)", "what_changes": "the atom's end groups", "here": "HCl₂"}], "method": {"slab": "The slab was cut from the bulk crystal, with 3 bilayers and an H-capped back. The lowest bilayer and its H are held. For this record DFT relaxed all but the 27 held atoms of the slab's 75 (Ge₅₅H₁₈Cl₂), in a periodic cell of 12.00 by 12.00 Å at 120° (1.25 nm²) that is 27.5 Å high.", "dft": "Plane-wave PAW DFT, with a cutoff of 510 eV (around which the plane waves fade out), a 2×2 mesh of k-points shifted from Γ by 0.5 and 0.5 of a step, Gaussian smearing of 0.01 eV and a dipole correction. Each gas is one molecule in a box, at the same cutoff. Structures were converged on r²SCAN+rVV10's own forces, to 0.03 eV/Å unless a doubt says otherwise, by our optimiser, in which a learned potential only chooses the next point. Each energy is then a single point with a search for lower electronic states, magnetic ones included. The values in HSE06-D3(BJ), rev-vdW-DF2 and RPBE are such single points on r²SCAN+rVV10's structures, and not those methods' own minima or saddles. RPBE has no dispersion term, so can put a state that dispersion binds, as it does a large adsorbed molecule, far too high.", "search": "Paths were searched with the potential PET-MAD (PET-MAD-S 1.6, learned from r²SCAN without spin), with D3(BJ) added. From 1 choice of reacting atoms it relaxed 80 poses with the bonds half made, tried to climb from 1 of them to saddles, and drove the bonds from 26 other starts, and found 0 paths. One of the lowest paths was then tried in DFT. A path, or another reaction altogether, may exist. Beside those counts, a second search from 21 new starts, with another learned potential, offered DFT one further path. Paths that begin after some other reaction were refused. The lowest product was also sought by a second search, from new starts. In a further try DFT led the etchant to the bond along 5 open lines, which PET-MAD had helped to choose. On a line, one of the etchant's atoms was held near points 0.2 Å apart while the rest relaxed roughly, and was then let go. Saddles were sought freely from the humps of any line that ended as asked. Of 5 starts, 3 gave the step's new bonds with no other change, and 2 took the etchant to another atom or bond. That gave no whole path that could be used.", "zero_point_terms": "They are harmonic, from the vibrations of 9 atoms at and around the reacting bonds, with all the others held.", "warnings": "The optimiser's points go through the program's interface for dynamics, which can warn of a trajectory's energy whenever the search jumps to an unrelated structure. A real change of electronic state at a given structure shows against its single point, and is then listed as a doubt."}, "known_errors": ["For five abstractions of H from silanes and germane by H or Br atoms in the gas, whose measured activation energies are 0.03 to 0.22 eV, r²SCAN+rVV10 and HSE06-D3(BJ) gave no barrier, and CCSD(T) on r²SCAN+rVV10's paths was 67% too low, so all missed our mark. The highest step of one atom's removal didn't predict the measured activation energies of eight whole etches of Si and SiO₂, and missed our mark. Three of those, all by halogens or their atoms, had a stage for which no path to a stable product was found, and the other five were off by 0.8 eV on average (about 80%).", "In a random 44 steps with a whole barrier, a harder search from another seed moved that by a mean 0.04 eV (3%), and lowered no highest saddle by over 0.05 eV, but in two it found only a barrier 0.3 or 0.5 eV (5 or 48%) higher. Of eight with a partial or stray path, it lowered one by 1.05 eV (75% of those barriers' mean). Of 11 with no barrier, it gave a saddle in one. ", "Energies are electronic ones, extrapolated to no smearing, with no zero-point, thermal or entropy terms and no spin–orbit coupling. They hold for this slab and coverage, and the slab's size wasn't varied for this case.", "So the lack of a path doesn't show that this step is hard."], "doubts": ["Semilocal DFT spreads an unpaired electron too widely, which usually lowers a radical's barriers, and can remove them.", "Some of these results are doubtful; see the notes after them."], "reacting_bonds": {"mechanism_searched": "The radical binds to the reacting Ge atom, and the bond parts. An attack on the bond's other atom is another step.", "where_the_product's_search_began": "directly", "bonds_to_form": ["Ge72–H76"], "bonds_to_break": ["Ge72–Ge46"]}, "outcome": "No path for this step was found, so the barrier is unknown. The search ended thus: “It reacted in another way first.” The product is the lowest that a separate search with the potential found, relaxed by DFT. That was the first search's, and a lower one was then found. One line along which DFT led the etchant did end with the step's bonds made and parted, though it gave no saddle that leads there. In r²SCAN+rVV10 its rough points rose by up to 0.08 eV, and its top lay at +0.01 eV from the reactants apart. So from that line's start the barrier is probably no higher than that rise.", "values": [{"quantity": "barrier", "definition": "No path was found.", "eV": null}, {"quantity": "reaction energy", "definition": "The energy of the products apart less that of the reactants apart. It's negative where the step releases energy.", "eV": {"r²SCAN+rVV10": -0.78, "HSE06-D3(BJ)": -0.32, "rev-vdW-DF2": -1.25, "RPBE": -1.71}, "agreement": "The slab's 3 methods with dispersion agree on the sign, and span 0.93 eV, or 119% of r²SCAN+rVV10's value. RPBE, without dispersion, has the same sign as r²SCAN+rVV10.", "zero_point_term_to_add_eV": {"r²SCAN+rVV10": 0.19}}, {"quantity": "reaction energy to the lowest product found", "definition": "The same equation's energy, to the lowest product of a separate search over sites and conformers, which a learned potential proposed and DFT relaxed. No path to that product was calculated. This case's series take this value. Its route or site: directly. In it Ge46 is bonded to Ge40, Ge39 and Ge37. r²SCAN+rVV10 chose that product, and in rev-vdW-DF2 and RPBE the record's other one is lower.", "eV": {"r²SCAN+rVV10": -0.83, "HSE06-D3(BJ)": -0.55, "rev-vdW-DF2": -0.96, "RPBE": -1.44}, "agreement": "The slab's 3 methods with dispersion agree on the sign, and span 0.41 eV, or 49% of r²SCAN+rVV10's value. RPBE, without dispersion, has the same sign as r²SCAN+rVV10."}], "states": {"about": "All of these are r²SCAN+rVV10's, unless a key names another method. An atom's number is its place in the cell, and a bonded neighbour is any atom within about 1.3 times the sum of the covalent radii, which at a saddle can be a mere contact. Stiff vibrations are the harmonic ones above 1300 cm⁻¹, of the atoms around the reacting bonds alone. Bader's charges are left out where their basins were doubtful, and on a slab with covalent bonds between like atoms, where their signs can mislead. Löwdin's are on another scale, and are too positive by the electrons that their orbitals miss, as their mean shows. Atoms' moments are Hirshfeld's. A slab's gap and edges are those of the whole thin slab at its k-points, surface states and underside included, so they aren't the material's own. Those points omit Γ, so they can overstate even the slab's gap, and serve only to compare states. Where a molecule has no bound empty level, its LUMO is a state of its box. The dipole is the whole cell's, and is positive where its positive end is on top.", "in_order": [{"state": "the surface before the step", "is": "a minimum", "lengths_Å": {"Ge72–Ge46": 2.43}, "stiff_vibrations_per_cm": [2101], "bonded_neighbours_Å": {"Ge46": "Ge72 2.43, Ge39 2.44, Ge40 2.44, Ge37 2.45", "Ge72": "H73 1.53, Cl75 2.17, Cl74 2.17, Ge46 2.43"}, "loewdin_charges_e": {"Ge46": 0.0, "Ge72": 0.66, "mean of all atoms": 0.03}, "gap_eV": {"r²SCAN+rVV10": 1.48, "HSE06-D3(BJ)": 1.82}, "band_edges_from_the_vacuum_eV": {"r²SCAN+rVV10": {"highest_filled": -5.13, "lowest_empty": -3.65}, "HSE06-D3(BJ)": {"highest_filled": -5.31, "lowest_empty": -3.49}}, "dipole_e_Å": -0.3}, {"state": "the arriving gas", "is": "an atom of H", "bonded_neighbours_Å": {"H76": "none"}, "loewdin_charges_e": {"H76": 0.0, "mean of all atoms": 0.0}, "moments_muB": {"molecule": 1.0, "H76": 1.0}}, {"state": "the surface after the step", "is": "a minimum", "bonded_neighbours_Å": {"Ge46": "Ge37 2.49, Ge40 2.52, Ge39 2.52"}, "loewdin_charges_e": {"Ge46": -0.1, "mean of all atoms": 0.03}, "gap_eV": {"r²SCAN+rVV10": 0.0, "HSE06-D3(BJ)": 0.0}, "dipole_e_Å": -0.22}, {"state": "the leaving gas", "is": "a molecule of GeH₂Cl₂", "lengths_Å": {"Ge72–H76": 1.52}, "stiff_vibrations_per_cm": [2178, 2198], "bonded_neighbours_Å": {"Ge72": "H73 1.52, H76 1.52, Cl75 2.14, Cl74 2.14", "H76": "Ge72 1.52"}, "loewdin_charges_e": {"Ge72": 0.84, "H76": -0.03, "mean of all atoms": 0.05}, "homo_lumo_gap_eV": {"r²SCAN+rVV10": 6.36, "HSE06-D3(BJ)": 7.2}}]}, "structures": {"about": "Positions in Å of the reacting groups and the atoms that hold them, with the vacuum along +z. The minima and saddles are r²SCAN+rVV10's. The slab is periodic in its plane, so two bonded atoms may be printed a cell apart.", "the surface before the step": "Ge37 1.99 8.10 14.05; Ge39 4.01 4.59 14.05; Ge40 6.03 8.09 14.08; Ge46 4.00 6.92 14.79; Ge72 3.89 6.85 17.21; H73 2.70 6.15 17.89; Cl74 5.65 5.88 18.02; Cl75 3.91 8.86 18.02", "the surface after the step": "Ge37 2.14 8.00 14.10; Ge39 4.02 4.76 14.10; Ge40 5.89 8.00 14.10; Ge46 4.00 6.93 15.38"}, "notes_on_the_results": {"doubts": ["One of the potential's lowest adsorbed complexes reacted as DFT relaxed it, by this step or another, so there may be a way with no barrier.", "In the surface after the step the total moment doesn't fit the number of electrons, since levels are partly filled over the k-points. That is no true spin state of one reacting site."]}, "run_times": ["relaxations with the learned potential PET-MAD and D3(BJ) (75 atoms): 40 s on 8 vCPUs (Intel Xeon).", "r²SCAN+rVV10 relaxation, with the learned potential PET-MAD choosing the steps, 9 runs (71 to 76 atoms): 59 to 1,182 s each on 16 vCPUs (AMD EPYC, Intel Xeon).", "r²SCAN+rVV10 single point, with a search for lower electronic states, 9 runs (71 to 76 atoms): 98 to 1,083 s each on 16 vCPUs (AMD EPYC, Intel Xeon).", "search for the step's paths with the learned potential PET-MAD and D3(BJ), 2 runs (76 atoms): 2,020 to 3,833 s each on 16 vCPUs (AMD EPYC).", "starts for a second search with the learned potential PET-MAD and D3(BJ), 2 runs (76 atoms): 108 to 146 s each on 8 vCPUs (AMD EPYC, Intel Xeon).", "searches for saddles and their ends with a learned potential, and not DFT, 2 runs (76 atoms): 22 to 24 s each on one shared H100.", "single points on a second search's paths with the learned potential PET-MAD and D3(BJ), 2 runs (76 atoms): 40 to 46 s each on 4 vCPUs (AMD EPYC, Intel Xeon).", "r²SCAN+rVV10 relaxation of a molecule in the DFT code, with the learned potential PET-MAD choosing the steps, 3 runs (1 to 5 atoms): 27 to 36 s each on 8 vCPUs (AMD EPYC).", "r²SCAN+rVV10 single point of a molecule in the DFT code, with a search for lower electronic states, 3 runs (1 to 5 atoms): 19 to 39 s each on 8 vCPUs (AMD EPYC, AMD EPYC 9755).", "r²SCAN+rVV10 search for saddles and their ends in the DFT code, with the learned potential PET-MAD choosing the steps, 2 runs (76 atoms): 3,943 to 4,325 s each on 16 vCPUs (AMD EPYC, Intel Xeon).", "search for the lowest product with the learned potential PET-MAD and D3(BJ), 2 runs (76 atoms): 93 to 297 s each on 16 vCPUs (AMD EPYC).", "first guesses at the step's saddles with the learned potential PET-MAD and D3(BJ) (76 atoms): 177 s on 16 vCPUs (AMD EPYC).", "relaxations with a learned potential, and not DFT (71 atoms): 7 s on one shared H100.", "checks of the proposed structures with the learned potential PET-MAD and D3(BJ) (76 atoms): 40 s on 8 vCPUs (AMD EPYC).", "rev-vdW-DF2 single point, with a search for lower electronic states, 4 runs (71 to 76 atoms): 133 to 361 s each on 16 vCPUs (AMD EPYC, Intel Xeon).", "RPBE single point, with a search for lower electronic states, 4 runs (71 to 76 atoms): 83 to 197 s each on 16 vCPUs (AMD EPYC, Intel Xeon).", "HSE06-D3(BJ) single point, with a search for lower electronic states, 2 runs (71 atoms): 591 to 795 s each on 32 vCPUs (AMD EPYC, Intel Xeon).", "rev-vdW-DF2 single point of a molecule in the DFT code, with a search for lower electronic states, 2 runs (1 to 5 atoms): 11 to 18 s each on 8 vCPUs (AMD EPYC).", "RPBE single point of a molecule in the DFT code, with a search for lower electronic states, 2 runs (1 to 5 atoms): 8 to 10 s each on 8 vCPUs (AMD EPYC).", "HSE06-D3(BJ) single point of a molecule in the DFT code, with a search for lower electronic states, 2 runs (1 to 5 atoms): 8 to 21 s each on 8 vCPUs (AMD EPYC).", "HSE06-D3(BJ) single point, with a search for lower electronic states (75 atoms): 914 s on 16 vCPUs (Intel Xeon).", "r²SCAN+rVV10 force constants by finite differences in the DFT code, 4 runs (71 to 76 atoms): 433 to 1,422 s each on 16 vCPUs (AMD EPYC, Intel Xeon).", "r²SCAN+rVV10 force constants by finite differences in the DFT code, 2 runs (1 to 5 atoms): 29 to 100 s each on 8 vCPUs (AMD EPYC).", "HSE06-D3(BJ) single point, with a search for lower electronic states (76 atoms): 26 s on one H100.", "search for open lines to the bond with the learned potential PET-MAD and D3(BJ) (76 atoms): 284 s on 16 vCPUs (AMD EPYC).", "r²SCAN+rVV10 search for a direct attack in the DFT code, with the learned potential PET-MAD choosing the steps, 5 runs (76 atoms): 1,051 to 9,609 s each on 16 vCPUs (AMD EPYC, AMD EPYC 9755, Intel Xeon, Intel Xeon 6975P-C)."]}